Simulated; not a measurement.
{"formula": "ZnIr2Se4", "space_group": "Fd-3m", "property": "spin–orbit splittings at the band edges", "method": {"name": "r²SCAN with spin–orbit coupling", "program": "dft", "known_error": "In our tests on 11 semiconductors with no atom heavier than tellurium, r²SCAN's split-off energies were typically 5% under the measured ones (in Carrier and Wei, arXiv:cond-mat/0403409), while its gaps are usually too narrow, and its spin splittings have had only one test against measurement (Sakano et al., arXiv:1205.3005)."}, "notes": ["The bands, and so the gap, were made self-consistent with spin–orbit coupling, with no atom moved.", "The crystal has an inversion, which with time reversal keeps every level twofold, so no band's spins are split.", "Coordinates of k are in the reciprocal axes of the conventional cell."], "structure": {"origin_choice": 2, "cell": {"a": 10.5}, "sites": [["Zn", "8a", 0.125, 0.125, 0.125], ["Ir", "16d", 0.5, 0.5, 0.5], ["Se", "32e", 0.2632, 0.2632, 0.2632]], "relaxed_in": "r²SCAN", "starting_structure": "a calculated one from the Open Quantum Materials Database"}, "values": {"r²SCAN_gap_without_the_coupling_eV": 0.9, "r²SCAN_gap_with_the_coupling_eV": 0.9, "valence_top_at": "near k = (0.79, 0, 0)", "conduction_bottom_at": "near k = (0.87, 0, 0)", "valence_spin_splitting_meV": 0, "valence_spin_splitting_coefficient_α_eV_Å": 0, "conduction_spin_splitting_meV": 0, "conduction_spin_splitting_coefficient_α_eV_Å": 0}, "ground_state": {"method": "r²SCAN", "program": "dft", "energy_above_hull_meV_per_atom": 25, "magnetic_order": "none"}, "notes_on_the_results": {"notes": ["Without the coupling, neither edge is a threefold level that lies clear of the other bands, so no split-off energy is given.", "The remaining notes are on the crystal's structure and ground state.", "At its size, the gap in r²SCAN is typically 20 to 40% too narrow, by our tests, and can be under half the real one."]}, "run_times": {"this_property": ["r²SCAN+SOC single point with band energies (14 atoms, 4×4×4 k-mesh, with a search for the band edges over many further k-points): 11 s on 16 vCPUs (AMD EPYC)."]}}